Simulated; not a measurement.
{"material": "amorphous SiO₂/largely crystalline HfO₂ with an oxide layer of Tc", "family": "dipole layers between amorphous silica and largely crystalline hafnia", "design": {"dopant": "Tc", "codopant": null, "share": 50}, "added_cations_1e14_per_cm2": {"Tc": 7.26}, "method": "Learned potentials made this structure. NEP89 quenched the two films, and PET-MAD relaxed them, and then, with every mass set to 25 u, melted the middle of the stack at 5000 K, held it at 3200 K for 4.5 ps, cooled it to 1400 K in 9 ps and then to 100 K, and relaxed it. r²SCAN at 500 eV (PAW, Γ point, dipole correction) then relaxed it for up to 12 steps, towards 0.12 eV/Å. Atoms tagged 0 stayed where the potentials put them, and those tagged 2 moved as one body. The undoped stacks' and crystalline oxides' values were calculated beforehand in the DFT code, with the same PAW files. A threshold shift is the vacuum step of a blank, which is the same stack with a layer of HfO₂, less this stack's. In trials with Tc alone, no chain of bonds joined the silica to the hafnia in 8 of 11 cells. The shift of such a cell is that of two separate faces with the oxide between them, and not of a bonded gate stack.", "check_against_measurements": "This method missed its check: for six elements, differences between mean shifts were 0.32 V off, where 0.25 was allowed and predicting no change gives 0.44. That supports a large change's direction, and not its size. The other quantities are unchecked. No measured shift was compared for Tc.", "limits": "There is no silicon channel, gate metal or fixed charge, and the layer was put at the interface by hand. The potentials have no explicit long-range electrostatics. PET-MAD's energies favour large dipoles more than r²SCAN's do, so it probably exaggerates differences between layers. The slab's free faces can set its gap. The melt's height is fixed by an assumed volume for each oxide, which the added thickness mostly repeats.", "note": "This is one small glass. Its step scatters from glass to glass by 0.6 to 1.2 V, depending on the layer, so only the mean of many is a prediction. A state's shares are as the DFT code divides it among the atoms, and another division would give other shares.", "zero_of_the_shifts": "The blank only adds HfO₂ to HfO₂, which should shift nothing, yet its vacuum step lies 0.26 ± 0.05 V from that of the stack with no layer, for an unknown cause. So the zero of these shifts is unsure by about that much, and those from the blank were mostly more negative than the measured ones.", "r2SCAN": {"vacuum_step_hafnia_less_silica_eV": -0.596, "slab_gap_eV": 0.386, "highest_filled_state_shares": {"O": 0.95, "Si": 0.0, "Hf": 0.05, "Tc": 0.0}, "lowest_empty_state_shares": {"O": 0.5, "Si": 0.0, "Hf": 0.01, "Tc": 0.49}, "threshold_shift_V": -1.099, "largest_force_left_eV_per_angstrom": 0.268, "dopants": {"Tc": {"effective_coordination_number": 3.94, "oxygen_bond_angstrom": 1.731, "share_of_its_oxygens_on_Si": 0.0, "share_of_its_oxygens_on_Hf": 0.53}}, "Si_O_Si_bridges": 47, "oxygens_on_one_Si": 2, "O_O_bonds": 0}, "structure_from_the_learned_potentials": {"cell_angstrom": [10.5, 10.5, 32.0], "elements": "O O O O O Si Si O O O O O O O Si O O Si O O O Si Si Si Si O O Si O O O Si O Si O O O O O O O Si O O O Si O Si O O Si Si O O Si O Si O O Si Si O O O Si O Si O O Si O Si O O O O Hf Hf O Hf Hf O O O O O O O O Hf O O Hf Hf O Hf O Hf Hf O O O Hf O Hf Hf O Hf O Hf O O O O Hf O Hf Hf O Hf O Hf O Hf O O O O O O O O O O O O O O O Hf Hf Hf O O O O O Tc Tc Tc O O O O O O O Tc O O O Tc O O Tc O O O Tc O O Tc O O O O O O O O", "tags": "000100001100000111100001011101001111100100100110101111101101001110011110211212212211111222212122211111211222112122121222111211122212112221212112111111111111111111111111111111111111", "positions_angstrom": [[8.595, 2.858, 5.038], [7.49, 2.323, 7.348], [4.572, 2.184, 7.633], [4.909, 6.343, 11.532], [8.938, 7.068, 8.29], [7.246, 3.088, 5.939], [4.482, 1.883, 6.043], [7.182, 4.684, 6.222], [7.924, 3.17, 11.629], [4.965, 0.101, 9.14], [0.291, 10.341, 7.703], [3.583, 8.041, 5.586], [9.866, 8.601, 5.996], [5.073, 6.066, 6.15], [10.054, 2.414, 5.64], [10.226, 4.689, 11.434], [2.177, 5.98, 11.776], [4.963, 1.716, 9.12], [3.819, 2.276, 10.109], [5.875, 2.416, 5.359], [7.478, 7.368, 6.188], [3.532, 6.531, 6.19], [8.811, 2.454, 8.27], [5.557, 7.733, 10.929], [6.568, 6.095, 6.725], [8.966, 3.698, 9.256], [2.675, 10.036, 10.377], [3.889, 2.419, 11.729], [2.935, 6.519, 7.711], [3.485, 4.994, 9.722], [10.207, 0.818, 5.302], [3.209, 9.513, 6.174], [3.727, 3.975, 12.136], [10.194, 8.926, 11.56], [0.918, 9.788, 12.226], [2.719, 1.426, 12.265], [8.989, 1.138, 9.179], [2.65, 5.409, 5.376], [6.499, 6.269, 8.346], [6.378, 2.186, 9.782], [4.184, 0.282, 5.798], [2.167, 3.931, 5.918], [1.017, 5.778, 9.441], [8.343, 9.506, 7.815], [10.048, 2.59, 7.25], [7.715, 6.684, 9.326], [5.414, 2.054, 12.212], [9.527, 10.202, 8.712], [8.029, 5.638, 10.499], [0.786, 3.398, 5.214], [3.607, 5.355, 11.304], [2.467, 10.309, 11.994], [9.936, 9.406, 10.036], [4.407, 8.206, 9.903], [0.718, 5.948, 11.047], [2.064, 4.099, 7.552], [3.749, 9.54, 9.272], [3.55, 9.612, 12.96], [1.741, 9.798, 5.578], [8.802, 4.242, 10.765], [8.673, 8.107, 7.02], [3.147, 9.31, 7.776], [0.018, 7.341, 11.446], [6.0, 8.671, 12.209], [7.336, 9.696, 12.585], [3.262, 2.797, 5.513], [2.335, 5.307, 8.623], [6.994, 7.857, 10.167], [7.395, 0.519, 11.645], [6.807, 1.997, 11.359], [8.814, 9.042, 12.426], [0.245, 10.005, 6.112], [3.889, 2.732, 26.895], [9.833, 1.174, 21.05], [3.9, 4.244, 21.656], [1.447, 2.731, 26.956], [4.956, 9.053, 14.309], [2.596, 4.48, 26.53], [9.097, 7.98, 24.941], [8.969, 1.344, 22.86], [0.008, 6.23, 25.431], [9.137, 9.736, 26.892], [2.838, 6.424, 20.208], [10.378, 6.217, 23.362], [3.165, 7.903, 14.936], [2.324, 10.226, 22.785], [6.796, 9.93, 14.069], [9.137, 2.735, 26.894], [6.695, 2.733, 26.949], [2.595, 0.98, 26.529], [6.376, 0.983, 25.13], [7.414, 0.843, 21.661], [7.842, 4.482, 26.523], [5.948, 9.571, 17.664], [1.447, 9.729, 26.954], [0.01, 2.732, 25.425], [9.099, 0.989, 24.938], [3.566, 8.203, 19.377], [8.263, 0.91, 19.676], [2.646, 2.31, 22.948], [6.29, 5.028, 20.703], [10.495, 7.982, 21.362], [2.596, 7.979, 26.531], [4.941, 9.967, 16.013], [7.65, 4.478, 19.257], [5.258, 6.233, 25.421], [6.372, 4.483, 25.132], [7.843, 7.982, 26.523], [9.115, 4.534, 20.513], [6.02, 4.085, 22.611], [3.849, 0.983, 24.944], [5.183, 7.897, 18.252], [6.696, 6.233, 26.947], [3.889, 9.735, 26.901], [6.391, 6.891, 21.606], [3.847, 7.986, 24.944], [9.22, 7.822, 22.829], [7.846, 0.983, 26.521], [1.124, 0.982, 25.14], [0.011, 9.73, 25.425], [8.058, 6.116, 22.517], [9.504, 4.563, 22.506], [6.57, 4.691, 14.85], [5.258, 2.732, 25.422], [5.486, 5.997, 23.142], [9.381, 9.661, 19.55], [10.296, 2.785, 23.292], [1.122, 4.483, 25.144], [1.449, 6.23, 26.962], [3.892, 6.233, 26.898], [4.107, 2.448, 19.115], [6.697, 9.733, 26.949], [5.76, 7.323, 15.212], [9.929, 9.903, 23.047], [9.094, 4.488, 24.939], [3.845, 4.486, 24.941], [9.137, 6.232, 26.903], [7.839, 3.274, 22.718], [1.124, 7.977, 25.142], [5.997, 9.969, 21.505], [5.258, 9.733, 25.426], [0.347, 9.829, 20.916], [2.639, 6.327, 22.966], [6.374, 7.984, 25.132], [7.896, 2.028, 14.873], [5.156, 2.496, 23.308], [10.469, 7.693, 18.425], [0.759, 2.362, 17.583], [8.795, 7.62, 18.54], [1.861, 7.896, 16.085], [7.445, 0.76, 17.376], [6.61, 10.165, 19.556], [5.036, 10.162, 23.298], [5.608, 2.563, 16.288], [0.466, 2.532, 15.946], [7.252, 2.622, 19.479], [2.544, 7.584, 17.684], [3.538, 0.9, 22.971], [2.161, 9.579, 20.025], [1.096, 4.547, 21.559], [0.751, 6.714, 15.656], [3.187, 1.101, 19.481], [4.166, 10.2, 18.714], [4.941, 8.222, 20.963], [2.599, 5.375, 21.609], [4.241, 0.767, 21.208], [8.562, 6.011, 17.928], [1.877, 1.6, 20.449], [5.593, 5.646, 15.835], [7.296, 8.613, 22.296], [6.047, 5.355, 17.481], [7.258, 2.254, 16.403], [3.994, 5.176, 15.622], [1.103, 9.398, 16.067], [7.888, 8.617, 17.414], [7.928, 7.334, 20.044], [1.175, 3.852, 18.234], [2.112, 1.202, 17.842], [9.835, 1.745, 18.368], [8.087, 3.568, 17.18]]}, "structure_after_r2SCAN": {"cell_angstrom": [10.5, 10.5, 32.0], "elements": "O O O O O Si Si O O O O O O O Si O O Si O O O Si Si Si Si O O Si O O O Si O Si O O O O O O O Si O O O Si O Si O O Si Si O O Si O Si O O Si Si O O O Si O Si O O Si O Si O O O O Hf Hf O Hf Hf O O O O O O O O Hf O O Hf Hf O Hf O Hf Hf O O O Hf O Hf Hf O Hf O Hf O O O O Hf O Hf Hf O Hf O Hf O Hf O O O O O O O O O O O O O O O Hf Hf Hf O O O O O Tc Tc Tc O O O O O O O Tc O O O Tc O O Tc O O O Tc O O Tc O O O O O O O O", "tags": "000100001100000111100001011101001111100100100110101111101101001110011110211212212211111222212122211111211222112122121222111211122212112221212112111111111111111111111111111111111111", "positions_angstrom": [[8.595, 2.858, 5.038], [7.49, 2.323, 7.348], [4.572, 2.184, 7.633], [4.896, 6.373, 11.525], [8.938, 7.068, 8.29], [7.246, 3.088, 5.939], [4.482, 1.883, 6.043], [7.182, 4.684, 6.222], [7.892, 3.201, 11.634], [4.95, 0.12, 9.17], [0.291, 10.341, 7.703], [3.583, 8.041, 5.586], [9.866, 8.601, 5.996], [5.073, 6.066, 6.15], [10.054, 2.414, 5.64], [10.214, 4.703, 11.422], [2.165, 6.005, 11.764], [4.955, 1.735, 9.122], [3.805, 2.324, 10.085], [5.875, 2.416, 5.359], [7.478, 7.368, 6.188], [3.532, 6.531, 6.19], [8.811, 2.454, 8.27], [5.533, 7.762, 10.912], [6.568, 6.095, 6.725], [8.94, 3.702, 9.258], [2.59, 10.116, 10.288], [3.852, 2.461, 11.702], [2.935, 6.519, 7.711], [3.484, 5.008, 9.722], [10.207, 0.818, 5.302], [3.209, 9.513, 6.174], [3.719, 4.011, 12.136], [10.162, 8.935, 11.551], [0.872, 9.835, 12.181], [2.624, 1.514, 12.199], [8.998, 1.141, 9.18], [2.65, 5.409, 5.376], [6.499, 6.269, 8.346], [6.368, 2.206, 9.785], [4.184, 0.282, 5.798], [2.167, 3.931, 5.918], [1.013, 5.786, 9.436], [8.343, 9.506, 7.815], [10.048, 2.59, 7.25], [7.707, 6.7, 9.322], [5.366, 2.06, 12.189], [9.527, 10.202, 8.712], [8.02, 5.66, 10.5], [0.786, 3.398, 5.214], [3.597, 5.385, 11.298], [2.387, 10.405, 11.892], [9.9, 9.382, 10.025], [4.354, 8.247, 9.93], [0.706, 5.963, 11.039], [2.064, 4.099, 7.552], [3.72, 9.575, 9.265], [3.525, 9.724, 12.79], [1.741, 9.798, 5.578], [8.783, 4.259, 10.762], [8.673, 8.107, 7.02], [3.147, 9.31, 7.776], [0.01, 7.355, 11.452], [5.982, 8.709, 12.182], [7.319, 9.719, 12.588], [3.262, 2.797, 5.513], [2.335, 5.307, 8.623], [6.966, 7.876, 10.145], [7.379, 0.55, 11.663], [6.78, 2.021, 11.365], [8.788, 9.049, 12.423], [0.245, 10.005, 6.112], [3.358, 2.852, 26.624], [9.326, 1.274, 20.821], [3.423, 4.398, 21.37], [0.916, 2.851, 26.685], [4.854, 9.186, 14.185], [2.065, 4.601, 26.259], [8.565, 8.1, 24.67], [8.431, 1.476, 22.61], [-0.523, 6.35, 25.16], [8.606, 9.856, 26.621], [2.311, 6.506, 19.854], [9.9, 6.349, 23.09], [3.052, 7.964, 14.626], [1.769, 10.424, 22.432], [6.759, 9.939, 14.066], [8.605, 2.855, 26.623], [6.164, 2.853, 26.678], [2.064, 1.101, 26.258], [5.845, 1.103, 24.86], [6.878, 0.953, 21.396], [7.311, 4.602, 26.252], [5.624, 9.577, 17.449], [0.916, 9.849, 26.684], [-0.521, 2.852, 25.155], [8.568, 1.109, 24.667], [3.095, 8.269, 19.098], [7.779, 0.963, 19.458], [2.106, 2.465, 22.749], [5.881, 5.108, 20.485], [10.09, 8.121, 21.137], [2.064, 8.1, 26.261], [4.676, 10.182, 15.822], [7.272, 4.581, 19.051], [4.727, 6.353, 25.15], [5.841, 4.603, 24.861], [7.312, 8.102, 26.253], [8.692, 4.628, 20.344], [5.516, 4.2, 22.383], [3.317, 1.103, 24.673], [4.684, 7.94, 17.947], [6.165, 6.353, 26.676], [3.358, 9.855, 26.63], [5.924, 6.988, 21.358], [3.316, 8.107, 24.674], [8.734, 7.943, 22.562], [7.314, 1.103, 26.25], [0.593, 1.102, 24.869], [-0.52, 9.85, 25.154], [7.561, 6.24, 22.314], [9.016, 4.679, 22.319], [5.905, 4.861, 14.87], [4.727, 2.852, 25.152], [4.979, 6.13, 22.865], [8.955, 9.738, 19.35], [9.789, 2.885, 23.028], [0.591, 4.603, 24.873], [0.918, 6.35, 26.691], [3.36, 6.353, 26.627], [3.575, 2.468, 18.856], [6.166, 9.854, 26.678], [5.588, 7.536, 15.308], [9.424, 10.015, 22.802], [8.562, 4.609, 24.668], [3.314, 4.607, 24.671], [8.606, 6.352, 26.632], [7.326, 3.37, 22.489], [0.593, 8.097, 24.872], [5.467, 10.066, 21.284], [4.726, 9.854, 25.155], [-0.077, 9.975, 20.763], [2.157, 6.512, 22.642], [5.843, 8.104, 24.862], [7.092, 2.154, 14.696], [4.627, 2.595, 23.017], [10.178, 7.94, 18.17], [0.213, 2.2, 17.052], [8.528, 7.744, 18.403], [1.61, 7.981, 15.604], [7.102, 0.804, 17.182], [6.149, 10.196, 19.325], [4.463, 10.252, 23.036], [5.15, 2.751, 16.518], [-0.289, 1.932, 15.478], [6.877, 2.705, 19.131], [2.084, 7.976, 17.298], [3.018, 1.069, 22.679], [1.751, 9.73, 19.763], [0.627, 4.664, 21.317], [0.647, 6.667, 15.217], [2.63, 1.119, 19.092], [3.754, 10.289, 18.466], [4.46, 8.318, 20.662], [2.11, 5.515, 21.322], [3.723, 0.924, 20.949], [8.441, 6.075, 17.899], [1.338, 1.655, 20.077], [5.223, 5.916, 15.983], [6.782, 8.734, 22.05], [5.893, 5.54, 17.545], [6.775, 2.36, 16.323], [3.569, 5.623, 16.014], [0.758, 9.394, 15.288], [7.52, 8.592, 17.239], [7.572, 7.455, 19.872], [0.641, 3.807, 17.249], [1.65, 1.135, 17.436], [9.475, 1.769, 18.165], [7.791, 3.649, 16.891]]}, "run_times": ["melt and quench of 2 cells with the learned potential PET-MAD, 64 runs (180 atoms): 2,883 to 8,793 s each on 4 vCPUs (AMD EPYC, Intel Xeon).", "r²SCAN relaxation, 114 runs (180 atoms): 167 to 1,161 s each on 16 vCPUs (AMD EPYC, Intel Xeon).", "HSE06 single point, 4 runs (180 atoms): 916 to 1,909 s each on 16 vCPUs (AMD EPYC, Intel Xeon).", "r²SCAN relaxation (180 atoms): 895 s on 16 vCPUs (AMD EPYC)."]}